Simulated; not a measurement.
{"formula": "TaPt2", "space_group": "Cmcm", "property": "Raman spectrum", "method": {"name": "harmonic modes at Γ, from force constants by perturbation theory in r²SCAN", "program": "The DFT code, with our own scripts for the modes and their symmetries", "known_error": "In our tests on 8 metals, half of 23 measured Raman lines were met within 2.1%, but three were 13 to 15% off."}, "notes": ["The lines' areas aren't calculated.", "The k-points can move a metal's low modes far: in our tests a denser mesh raised one by half in one metal, and made a large imaginary one real in another.", "The values leave out spin–orbit coupling."], "caution": "Some of these results are doubtful; see the notes after them.", "values": {"lines_allowed_by_symmetry": 9, "strongest_line_cm-1": null, "strongest_line_percent_of_area": null, "strongest_line_efficiency_1e-9_per_cm_per_sr": null, "total_efficiency_1e-9_per_cm_per_sr": null, "lines": [{"frequency_cm-1": 50, "symmetry": "Ag", "kinetic_energy_and_motion": "Pt 84%, Ta 16%"}, {"frequency_cm-1": 84, "symmetry": "B1g", "kinetic_energy_and_motion": "Pt 99%"}, {"frequency_cm-1": 115, "symmetry": "B3g", "kinetic_energy_and_motion": "Pt 68%, Ta 32%"}, {"frequency_cm-1": 117, "symmetry": "B1g", "kinetic_energy_and_motion": "Pt 66%, Ta 34%"}, {"frequency_cm-1": 118, "symmetry": "B2g", "kinetic_energy_and_motion": "Pt 100%"}, {"frequency_cm-1": 130, "symmetry": "B1g", "kinetic_energy_and_motion": "Ta 65%, Pt 35%"}, {"frequency_cm-1": 145, "symmetry": "Ag", "kinetic_energy_and_motion": "Ta 82%, Pt 18%"}, {"frequency_cm-1": 161, "symmetry": "B3g", "kinetic_energy_and_motion": "Ta 68%, Pt 32%"}, {"frequency_cm-1": 181, "symmetry": "Ag", "kinetic_energy_and_motion": "Pt 98%"}], "optical_modes_by_where_symmetry_allows_them": {"Raman": "3Ag + 3B1g + B2g + 2B3g", "infrared": "B1u + 2B2u + 2B3u", "neither Raman nor infrared": "Au"}}, "structure": {"cell": {"a": 8.436, "b": 4.808, "c": 4.768}, "sites": [["Ta", "4c", 0, 0.2324, 0.25], ["Pt", "8g", 0.162, 0.7212, 0.25]], "relaxed_in": "r²SCAN", "starting_structure": "a measured one from the Crystallography Open Database"}, "ground_state": {"method": "r²SCAN", "program": "dft", "energy_above_hull_meV_per_atom": 0, "magnetic_order": "none"}, "notes_on_the_results": {"notes": ["In r²SCAN the crystal has no gap, so any laser would be in resonance.", "A separate calculation of its harmonic spectrum, by frozen waves, found no imaginary mode at its own wavevectors."]}, "run_times": {"this_property": ["r²SCAN DFPT Γ-point phonons with their ground state (6 atoms, 900 k-points): 2.3 min on 16 vCPUs (AMD EPYC)."]}}